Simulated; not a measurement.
{"formula": "AlPo", "space_group": "P6_3/mmc", "property": "spin–orbit splittings at the band edges", "method": {"name": "r²SCAN with spin–orbit coupling", "program": "dft", "known_error": "In our tests on 11 semiconductors with no atom heavier than tellurium, r²SCAN's split-off energies were typically 5% under the measured ones (in Carrier and Wei, arXiv:cond-mat/0403409), while its gaps are usually too narrow, and its spin splittings have had only one test against measurement (Sakano et al., arXiv:1205.3005)."}, "notes": ["The bands, and so the gap, were made self-consistent with spin–orbit coupling, with no atom moved.", "The crystal has an inversion, which with time reversal keeps every level twofold, so no band's spins are split.", "Coordinates of k are in the reciprocal axes of the conventional cell.", "The remaining notes are on the crystal's structure and ground state.", "Nearly all the compounds of Po from which the hull is built are copies of like elements' compounds, so a missing competing phase is likelier than usual.", "The ground state's two gaps alone don't show whether spin–orbit coupling has inverted the bands.", "Without spin–orbit coupling, the gap in r²SCAN+rVV10 of a compound of Pb, Bi or Po can be far wider than the real one, as it is in PbTe and Bi₂Te₃.", "With spin–orbit coupling a gap in r²SCAN+rVV10 is usually too narrow, unless the bands are inverted, so it needn't be nearer the real one than the gap without."], "caution": "Some of these results are doubtful; see the notes after them.", "structure": {"cell": {"a": 4.203, "c": 17.638}, "sites": [["Al", "4f", "1/3", "2/3", 0.1775], ["Po", "4f", "1/3", "2/3", 0.6014]], "relaxed_in": "r²SCAN+rVV10", "starting_structure": "a guess, made by putting other elements into another crystal's structure, with its cell estimated from like compounds, by learned potentials and a fit to DFT's volumes"}, "values": {"r²SCAN_gap_without_the_coupling_eV": 0.96, "r²SCAN_gap_with_the_coupling_eV": 0.55, "valence_top_at": "Γ", "conduction_bottom_at": "near k = (0.45, 0, 0)", "valence_spin_splitting_meV": 0, "valence_spin_splitting_coefficient_α_eV_Å": 0, "conduction_spin_splitting_meV": 0, "conduction_spin_splitting_coefficient_α_eV_Å": 0}, "ground_state": {"method": "r²SCAN+rVV10", "program": "dft", "energy_above_hull_meV_per_atom": 12, "magnetic_order": "none"}, "notes_on_the_results": {"notes": ["In so narrow a gap the coupling may have inverted the bands, which this calculation doesn't check.", "Without the coupling, neither edge is a threefold level that lies clear of the other bands, so no split-off energy is given.", "The remaining notes are on the crystal's structure and ground state.", "Another structure of this formula, one built by analogy with a form of GaTe, in space group C2/m, lies 7 meV per atom below the crystal."]}, "run_times": {"this_property": ["r²SCAN single point, 2 runs (8 atoms): 4 s (72 k-points) and 5 s (243 k-points) on 4 vCPUs (AMD EPYC).", "r²SCAN single point with band energies, 2 runs (8 atoms, 128 k-points): 6 s (bands at 13 k-points) and 23 s (bands at 67 k-points) on 4 vCPUs.", "r²SCAN+SOC single point with band energies (8 atoms, 98 k-points, with a search for the band edges over many further k-points): 2.4 min on 16 vCPUs (Intel Xeon).", "Together these used 40 vCPU-minutes."]}}